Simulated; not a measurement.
{"material": "amorphous Sb₃₁Ge₂₃P₇Se₃₉", "nominal_atomic_percent": {"Ge": 23.0, "P": 7.0, "Sb": 31.0, "Se": 39.0}, "how_its_cells_were_made": "A learned potential (a NEP) cooled 6 melts of about 100 atoms (starting temperature 1200 K) at 0.7 K/ps, under 0.3 GPa, and another, PET-MAD, annealed them. VASP, in r²SCAN+rVV10 without spin, then relaxed each glass's atoms and volume at 0 K. The melts were cooled under a load, which was chosen to bring six trial glasses near their measured densities. So fast a quench leaves more disorder than a real glass has, and the composition may really crystallise or unmix.", "cell": "Number 3 of 6. One cell's values scatter about the glass's.", "atoms_in_the_cell": {"Ge": 23, "P": 7, "Sb": 31, "Se": 39}, "structure": {"method": "A learned potential's quench, last relaxed in r²SCAN+rVV10 by our DFT code.", "cubic_cell_side_angstrom": 14.051, "positions_angstrom": {"Ge": [[11.79, 6.16, 10.37], [0.11, 13.24, 10.38], [9.11, 9.81, 5.11], [13.81, 9.45, 10.81], [13.62, 3.94, 3.8], [1.79, 11.76, 0.16], [2.91, 12.4, 4.75], [4.9, 0.3, 13.41], [6.4, 1.97, 1.72], [8.55, 9.49, 10.74], [13.35, 10.4, 3.59], [3.53, 3.08, 8.25], [7.82, 12.57, 9.49], [10.7, 3.07, 11.88], [4.3, 8.17, 0.88], [11.82, 0.08, 10.0], [0.14, 8.22, 0.07], [2.23, 4.66, 0.68], [8.57, 13.17, 1.22], [0.5, 7.32, 3.51], [1.63, 13.5, 12.35], [10.89, 2.68, 5.31], [9.15, 1.23, 12.38]], "P": [[14.04, 11.19, 9.18], [0.22, 10.29, 12.93], [0.07, 1.93, 2.7], [3.37, 2.11, 13.95], [1.05, 9.14, 2.19], [1.34, 1.68, 13.17], [9.67, 5.07, 11.13]], "Sb": [[8.06, 0.82, 6.53], [13.04, 0.26, 4.34], [9.84, 7.82, 3.35], [12.15, 5.8, 7.73], [3.72, 1.92, 2.47], [6.75, 2.22, 11.76], [13.86, 8.11, 7.93], [8.3, 6.22, 5.24], [5.29, 11.9, 1.0], [6.18, 9.36, 7.77], [3.85, 3.31, 10.89], [2.45, 9.05, 6.94], [13.02, 1.43, 0.45], [10.33, 10.12, 0.03], [9.82, 12.9, 11.34], [9.93, 7.82, 6.99], [5.85, 7.77, 4.89], [3.26, 0.33, 8.02], [6.09, 6.58, 2.15], [5.37, 5.79, 11.27], [11.04, 11.18, 7.87], [6.56, 4.47, 13.61], [7.49, 4.3, 9.79], [0.95, 3.29, 11.12], [13.82, 5.82, 12.12], [12.43, 11.95, 13.32], [6.61, 10.27, 3.63], [1.36, 7.4, 10.29], [5.77, 2.19, 5.28], [8.97, 6.16, 13.34], [1.91, 4.21, 5.22]], "Se": [[10.46, 0.78, 3.99], [14.03, 5.56, 1.97], [2.91, 6.77, 13.6], [4.28, 7.81, 8.58], [3.06, 13.04, 2.46], [11.91, 3.83, 13.81], [11.87, 2.5, 9.89], [8.09, 7.72, 8.88], [13.07, 2.15, 6.17], [13.76, 12.68, 1.39], [3.83, 4.68, 2.54], [3.83, 13.45, 11.4], [0.93, 11.19, 5.4], [6.79, 0.6, 8.81], [7.4, 7.99, 12.34], [12.79, 8.16, 4.84], [7.91, 8.64, 1.73], [11.91, 8.34, 1.05], [2.44, 0.55, 5.56], [2.35, 6.74, 4.89], [0.87, 0.81, 8.79], [10.1, 11.64, 2.19], [4.52, 9.9, 13.34], [6.27, 10.82, 10.23], [9.63, 1.19, 0.67], [7.56, 12.07, 13.44], [7.32, 3.36, 3.59], [2.22, 10.86, 8.98], [5.3, 4.14, 6.97], [9.31, 3.06, 7.03], [3.22, 9.29, 2.75], [11.32, 4.62, 4.02], [11.48, 8.53, 10.95], [4.96, 11.61, 5.69], [11.15, 11.24, 5.29], [6.89, 13.76, 2.79], [8.44, 11.5, 7.43], [1.53, 4.41, 7.8], [11.49, 13.7, 7.68]]}}, "density": {"method": "The volume that VASP's r²SCAN+rVV10 gave after the learned potential's quench.", "known_error": "It was about 4% under the measured density in 32 chalcogenide glasses and films.", "g_per_cm3": 5.23}, "thermal_conductivity": {"method": "Calculated by the harmonic theory of Allen and Feldman, in r²SCAN+rVV10 without spin, by our plane-wave PAW DFT code. That relaxed the cell's atoms again at its volume, to 0.003 eV/Å, and found its force constants by perturbation theory, at 300 eV and Γ. They were interpolated to 4×4×4 wavevectors. The long-ranged forces of the Born charges are left out in this cell, where the filled and empty levels at that k-point, which may be a defect's, lie within 0.5 eV, and the levels there are smeared by 0.05 eV. A mode's diffusivity sums its couplings to the others by the heat flux, and we gave that sum's delta function a Gaussian's standard deviation of 0.38 meV, which is four spacings of the lower half of the modes. The modes have Bose–Einstein statistics, and the structure is frozen at every temperature. Anharmonicity, the long free paths of sound waves, any electrons' heat and a film's interfaces are left out.", "known_error": "It usually reads low, and it failed its check on changes. For about 35 chalcogenide glasses and films at room temperature, it gave a median of about 0.75 of the measured value, and 0.6 to 1.15 for eight in ten. Most bulk selenides read about 0.7, as did Ge₂Sb₂Te₅, the best-measured film, while one laboratory's films and two Te-rich glasses mostly read high. It followed the changes among bulk Ge–Ga–Se glasses, but among like tellurides it did worse than assuming none. Other temperatures are unchecked, and many such glasses soften or crystallise below 600 K.", "at_300_k_w_per_m_k": 0.186, "along_x_y_and_z_at_300_k_w_per_m_k": [0.188, 0.195, 0.175], "by_temperature_w_per_m_k": {"100 K": 0.171, "150 K": 0.18, "200 K": 0.183, "250 K": 0.185, "300 K": 0.186, "400 K": 0.187, "500 K": 0.188, "600 K": 0.188}}, "run_times": ["r²SCAN+rVV10 relaxation, perturbation theory and Allen–Feldman sums in our DFT code (100 atoms): 800 s on 16 vCPUs (AMD EPYC)."]}